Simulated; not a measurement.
{"film": "amorphous SiO₂ of low density", "guest": "Na", "charge": "+1", "method": "Plane-wave PAW DFT in our DFT code, at Γ, in fixed periodic cells with one added atom of the guest. Many starts were proposed by a learned potential, and r²SCAN found every structure here, with a cutoff of 330 eV, coarse grids and a held total spin. Energies are single points at those structures, with a free spin and the program's search for lower electronic states, in r²SCAN, r²SCAN+rVV10 and PBEsol at 570 eV, and in HSE06 and DD-PBE0 at 510 eV. (The cutoffs are smooth, and the program's warnings quote their upper ends, 10% higher.) Another method may prefer another site, spin or path than r²SCAN's. DD-PBE0 is PBE0 with 1/ε∞ of exact exchange, here 0.51. A full shell with a wide gap was tested for a magnetic state only in r²SCAN. There is no spin–orbit coupling, and no thermal or zero-point term. A cell's highest filled and lowest empty Kohn–Sham levels are given where they lie at the guest, shifted for its images, which can put them outside the gap.", "cells": "The film is modelled by 5 periodic cells, with no surface, which were chosen from 12 for a low energy and a wide gap. Each was built from chosen groups, with no dangling bond, by Wooten, Winer and Weaire's bond switching on our own rough springs, at a chosen 1.8 g/cm³, so its chemistry is assumed, and a deposited film has more defects. The learned potential PET-MAD-S 1.6 then relaxed each, with or without a brief anneal, and kept whichever of 60 or more local disturbances lowered it, and r²SCAN+rVV10 relaxed it to zero stress. This record uses 2 of them.", "check_against_measurements": "This film and charge haven't been checked. In the method's main check, which it missed, singly charged ions' barriers in SiO₂ and As₂Se₃ were about a quarter too low. Six looser comparisons were from 56% too low to 31% too high, and four disputed or doubtful measurements were missed by factors of 2 to 9.", "known_errors": "Cells' barriers scatter by a median 21% of their mean. A missed chain leaves a barrier too high, and a missed site too low. Searched twice as hard from another seed, 11 barriers under 2.8 eV moved by a mean of 7% (37% at worst). Higher ones are usually too high: 11 moved by a mean of 12% (39% at worst), mostly downwards. The RPA, at r²SCAN's structures, differed from 113 full shells' barriers by a mean of 4%, and VASP's r²SCAN from 14 barriers by 1%. In cells four times as large, 9 barriers at charge +1 moved by a mean of 1.4%, and 3 other saddles weren't found again. Real films have rarer and deeper traps, and other defects, than a few small cells do.", "film_alone": {"atoms_in_a_cell": {"Si": 36, "O": 72}, "density_g_per_cm3": 1.97, "r²SCAN_permittivity_at_Γ_as_a_median_of_three_cells": {"static": 3.31, "optical": 1.98}, "gap_at_Γ_eV": {"r²SCAN": 6.48, "r²SCAN+rVV10": 6.36, "PBEsol": 5.73, "HSE06": 7.53, "DD-PBE0": 10.99}}, "definitions": "A cell's barrier is the highest top on the lowest chain of hops found that takes the guest from its lowest site to a site at least 10 Å away, and counts from the lowest site. The search, in r²SCAN, pulled the guest from the low sites in many directions, ran elastic bands between some of them, converged the saddles that mattered, and relaxed to both sides of each. The other methods were run only at the first site and r²SCAN's one or two highest tops, so they can miss their own highest. It's that atom's own barrier, with no field and no other defect. The charge is the whole cell's, and the barrier has no correction for its images. The film's strain energy is that of its atoms as they stand, with the guest taken away, over the untouched film. Its lasting change compares the last site with the first, each emptied and relaxed. Two of the film's atoms count as bonded up to 0.33 Å over their covalent radii's sum, unless both are Si, Ge, B or P and they share two or more N, O or C neighbours. A bond is listed as broken or made only if their distance also changes by over 0.5 Å, and a metal's contacts with metals, Si or Ge aren't listed.", "this_charge's_mean_energy_over_the_stablest_at_mid-gap_eV": {"r²SCAN": 0.0, "HSE06": 0.0}, "mean_barrier_eV": {"r²SCAN": 0.44, "r²SCAN+rVV10": 0.45, "PBEsol": 0.41, "HSE06": 0.41, "DD-PBE0": 0.41}, "methods_spread_percent_of_r²SCAN's": 9, "methods_agree_on_the_cells'_order": true, "rates": {"about": "log₁₀ of the rate a second of such a move, from each method's mean barrier, with an assumed prefactor of 10¹³ a second, no field, and the film and the charge unchanged. An error of 0.2 eV is 1.5 powers of ten at 400 °C.", "100 °C": {"r²SCAN": 7.1, "r²SCAN+rVV10": 6.9, "PBEsol": 7.5, "HSE06": 7.5, "DD-PBE0": 7.5, "r²SCAN's_slowest_and_fastest_cells": [6.8, 7.4]}, "400 °C": {"r²SCAN": 9.7, "r²SCAN+rVV10": 9.6, "PBEsol": 9.9, "HSE06": 9.9, "DD-PBE0": 9.9, "r²SCAN's_slowest_and_fastest_cells": [9.6, 9.9]}}, "by_cell": {"cell 1": {"search": "163 pulls and 18 bands met 34 sites and 16 converged saddles, in 4,694 force calls, of which the last 3,662 gained little or nothing.", "barrier_eV": {"r²SCAN": 0.46, "r²SCAN+rVV10": 0.47, "PBEsol": 0.43, "HSE06": 0.44, "DD-PBE0": 0.45, "RPA on r²SCAN's orbitals, at Γ only, with a screening cutoff of 400 eV": 0.46}, "r²SCAN": {"lowest_site": {"film's_bonds_changed": "none", "neighbours_Å": "O 2.42, O 2.52, O 2.63, O 2.73, O 2.73", "guest's_Bader_charge_e": 0.94, "cell's_moment_μB": 0, "film's_strain_energy_eV": 0.35, "atoms_within_3.6_Å_of_the_guest_xyz": "O 1.38 -1.14 -1.64; O 1.79 -1.57 0.84; O -1.77 -0.96 1.70; O -1.88 -1.88 -0.63; O 1.37 1.30 -1.97; Si 2.20 -2.11 -0.64; Si -1.88 -2.39 0.91; Si 1.97 -0.03 -2.66"}, "highest_top": {"distance_from_the_lowest_site_Å": 5.1, "film's_bonds_changed_since_then": "none", "neighbours_Å": "O 2.43, O 2.45, O 2.85", "guest's_Bader_charge_e": 0.95, "cell's_moment_μB": 0, "film's_strain_energy_eV": 0.33, "atoms_within_3.6_Å_of_the_guest_xyz": "O -1.61 1.74 -0.52; O 1.77 -0.39 -1.66; O 0.34 1.68 -2.28; Si 0.83 0.26 -2.84; O -0.51 -0.64 -2.89; Si -1.11 2.34 -1.99; Si -1.92 2.74 0.75; O 3.29 1.24 -0.42"}, "hops": [{"top_eV": 0.36, "neighbours_at_the_top_Å": "O 2.26", "next_site_eV": 0.22, "neighbours_there_Å": "O 2.32, O 2.38, O 2.58", "guest_moves_Å": 3.3, "film's_largest_move_Å": 0.4}, {"top_eV": 0.43, "neighbours_at_the_top_Å": "O 2.38, O 2.57", "next_site_eV": 0.27, "neighbours_there_Å": "O 2.40, O 2.47, O 2.51, O 2.88", "guest_moves_Å": 3.6, "film's_largest_move_Å": 0.1}, {"top_eV": 0.46, "neighbours_at_the_top_Å": "O 2.43, O 2.45, O 2.85", "next_site_eV": 0.06, "neighbours_there_Å": "O 2.38, O 2.38, O 2.50, O 2.51", "guest_moves_Å": 4.6, "film's_largest_move_Å": 0.2}, {"top_eV": 0.38, "neighbours_at_the_top_Å": "O 2.36, O 2.53, O 2.62", "next_site_eV": 0.16, "neighbours_there_Å": "O 2.42, O 2.51, O 2.51, O 2.88, O 2.91", "guest_moves_Å": 4.2, "film's_largest_move_Å": 0.2, "lesser_sites_passed": 1}, {"top_eV": 0.32, "neighbours_at_the_top_Å": "O 2.24, O 2.33, O 2.42, O 2.87", "next_site_eV": 0.01, "neighbours_there_Å": "O 2.34, O 2.36, O 2.46, O 2.50, O 2.53, O 2.75", "guest_moves_Å": 2.7, "film's_largest_move_Å": 0.1}], "film's_bonds_changed_at_the_end": "none", "lasting_change_in_the_film_eV": 0.0}}, "cell 2": {"search": "81 pulls and 6 bands met 23 sites and 10 converged saddles, in 2,310 force calls, until nothing was left to try.", "barrier_eV": {"r²SCAN": 0.42, "r²SCAN+rVV10": 0.43, "PBEsol": 0.39, "HSE06": 0.38, "DD-PBE0": 0.38}, "r²SCAN": {"lowest_site": {"film's_bonds_changed": "none", "neighbours_Å": "O 2.34, O 2.37, O 2.52, O 2.56, O 2.70", "guest's_Bader_charge_e": 0.92, "cell's_moment_μB": 0, "film's_strain_energy_eV": 0.39, "atoms_within_3.6_Å_of_the_guest_xyz": "O -0.26 2.28 -0.46; O 2.25 -0.74 -0.07; O -0.57 -1.14 2.17; O -1.59 -1.99 -0.19; O -0.28 0.89 -2.54; Si -1.65 -2.17 1.45; Si -0.11 2.43 -2.09; O 1.34 2.52 1.47; O -2.12 -0.95 -2.49; O 1.34 -3.07 0.77; Si 0.30 3.38 0.62; Si 2.62 -2.10 0.79; Si 3.44 0.38 -0.35; Si -2.04 -2.38 -1.75"}, "highest_top": {"distance_from_the_lowest_site_Å": 6.7, "film's_bonds_changed_since_then": "none", "neighbours_Å": "O 2.43, O 2.46, O 2.61, O 2.86", "guest's_Bader_charge_e": 0.94, "cell's_moment_μB": 0, "film's_strain_energy_eV": 0.36, "atoms_within_3.6_Å_of_the_guest_xyz": "O 0.36 1.31 2.01; O -2.26 -0.72 0.66; O -0.83 -2.37 -0.70; O 0.67 2.78 -0.09; Si -2.35 -1.76 -0.60; Si 1.33 2.45 1.36; O -2.55 -0.89 -1.91; O -2.25 1.34 2.15; Si -0.90 1.25 3.04; O 2.74 1.76 1.14; O -1.89 1.63 -2.51"}, "hops": [{"top_eV": 0.41, "neighbours_at_the_top_Å": "O 2.28, O 2.52, O 2.60", "next_site_eV": 0.09, "neighbours_there_Å": "O 2.39, O 2.43, O 2.48, O 2.59", "guest_moves_Å": 6.4, "film's_largest_move_Å": 0.2, "lesser_sites_passed": 2}, {"top_eV": 0.23, "neighbours_at_the_top_Å": "O 2.43, O 2.55", "next_site_eV": 0.12, "neighbours_there_Å": "O 2.55, O 2.56, O 2.60, O 2.60, O 2.68", "guest_moves_Å": 2.6, "film's_largest_move_Å": 0.6}, {"top_eV": 0.42, "neighbours_at_the_top_Å": "O 2.43, O 2.46, O 2.61, O 2.86", "next_site_eV": 0.16, "neighbours_there_Å": "O 2.41, O 2.41, O 2.44, O 2.48, O 2.66", "guest_moves_Å": 4.6, "film's_largest_move_Å": 0.6}, {"top_eV": 0.35, "neighbours_at_the_top_Å": "O 2.34, O 2.60, O 2.60, O 2.72, O 2.77", "next_site_eV": 0.14, "neighbours_there_Å": "O 2.29, O 2.33, O 2.36, O 2.50, O 2.53", "guest_moves_Å": 3.2, "film's_largest_move_Å": 0.4}], "film's_bonds_changed_at_the_end": "none", "lasting_change_in_the_film_eV": 0.0}}}, "run_times": ["further relaxations at one charge, in r²SCAN at the searches' cutoff, in our DFT code, 2 runs (109 atoms): 457 to 484 s each on 8 vCPUs (AMD EPYC).", "a stretch of the search for hops, in r²SCAN at the searches' cutoff, in our DFT code, 2 runs (109 atoms): 4,783 to 7,404 s each on 16 vCPUs (AMD EPYC 9755, Intel Xeon).", "single points in r²SCAN, with the search for lower states, in our DFT code, 6 runs (108 to 109 atoms): 88 to 348 s each on 8 vCPUs (AMD EPYC, Intel Xeon).", "single points in r²SCAN, then r²SCAN+rVV10, then PBEsol, with the search for lower states, in our DFT code, 6 runs (109 atoms): 54 to 140 s each on 8 vCPUs (AMD EPYC, AMD EPYC 9755, Intel Xeon).", "single points in HSE06, then DD-PBE0, with the search for lower states, in our DFT code (109 atoms): 15 s on one H100.", "single points in HSE06, then DD-PBE0, with the search for lower states, in our DFT code, 5 runs (109 atoms): 143 to 518 s each on 16 vCPUs (AMD EPYC, Intel Xeon, Intel Xeon 6975P-C).", "relaxations of the film with the guest taken out, in r²SCAN at the searches' cutoff, in our DFT code, 2 runs (108 atoms): 135 to 246 s each on 4 vCPUs (AMD EPYC, Intel Xeon).", "single point with r²SCAN, then the RPA, in our DFT code, 3 runs (109 atoms): 57 to 65 s each on one H100.", "a stretch of the search for hops, in r²SCAN at the searches' cutoff, in our DFT code (109 atoms): 3,547 s on 8 vCPUs (AMD EPYC)."]}